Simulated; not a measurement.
{"formula": "PtS2", "space_group": "R-3m", "property": "point defect", "of": {"defect": "As on S's site"}, "method": {"name": "HSE06 supercell at one k-point, with the atoms held where r²SCAN+rVV10 left them after a search in PBEsol, and corrected for its size", "program": "VASP 6.6.1, with our DFT code for the band gap and the permittivities, our DFT code for the step to the valence-band top, and pydefect 0.10.1 for the correction", "known_error": "Only two deep acceptors' levels were checked, which were 0.06 and 0.13 eV deeper than measured. Any check of this hybrid's levels against measurement, here or in the notes, used r²SCAN's step from the supercell's highest filled level to the valence-band top. None was repeated with the hybrid's own step, which is used here. That step is calculated in our DFT code, and is taken to be the same in VASP."}, "notes": ["Charges from +1 to −1 were calculated, in a supercell of 48 atoms whose images lie 10.2 Å apart. There, at one mean-value k-point, away from Γ, VASP relaxed seven defect structures with PBEsol, and then, with r²SCAN+rVV10, the best at each charge that the defect held. A relaxation stops, often at its first step in the second functional, once it is predicted to gain under 4 meV more in the first or 8 meV in the second, and that gain is counted. One that runs out of steps may have up to 50 meV left. The size correction (after Kumagai and Oba) uses a static permittivity of 4.1 to 13.3 by axis.", "This method has missed carriers that trap themselves on low-spin Co in its oxides, so it may miss one on Pt here, and a level near a band edge may in truth be deeper.", "Only the nearest neighbours are listed, so longer bonds may be left out.", "The remaining notes are on the crystal's structure and ground state.", "The gap in r²SCAN+rVV10 is typically 20 to 30% too narrow, by our tests."], "values": {"host_band_gap_eV": 2.07, "stable_charges": [1, 0, -1], "transition_levels": [{"charges": "+1/0", "above_valence_band_eV": null, "below_conduction_band_eV": null}, {"charges": "0/-1", "above_valence_band_eV": 0.76, "below_conduction_band_eV": 1.32}]}, "structure": {"cell": {"a": 3.523, "c": 18.561}, "sites": [["Pt", "3a", 0, 0, 0], ["S", "6c", 0, 0, 0.4005]], "relaxed_in": "r²SCAN+rVV10", "starting_structure": "a calculated one from the Alexandria database"}, "ground_state": {"method": "r²SCAN+rVV10", "program": "our DFT code", "energy_above_hull_meV_per_atom": 38, "magnetic_order": "none"}, "notes_on_the_results": {"notes": ["VASP then ran HSE06 on three of the defect's structures and on the perfect cell, with the atoms held. Those are the states that were stable in r²SCAN or might become so, and the hybrid hasn't tested any other charge. The valence-band top is the perfect cell's highest level, moved by HSE06's own step from its k-point to the true top, and the gap of 2.1 eV is HSE06's by our DFT code. These values leave out spin–orbit coupling, which widens the ground state's gap by 0.03 eV. The step from the perfect cell's highest filled level to the valence-band top is 0.16 eV, by two HSE06 runs in our DFT code on r²SCAN+rVV10's structures: the perfect supercell at its one k-point, and the crystal's own cell on a k-mesh. Having only one k-point shifts that level, usually downwards through the exact exchange, and counting the step from it cancels that error.", "As the Fermi level rises through the gap, the defect's charge goes from +1 to 0, then −1. (0/−1) lies 0.76 eV above the valence-band top and 1.32 eV below the conduction-band bottom.", "At a charge of −1, it has 3 Pt at 2.49 Å, where S had 3 Pt at 2.39 Å. At a charge of 0, with one unpaired electron, it has 3 Pt at 2.46 Å, where S had 3 Pt at 2.39 Å. At a charge of +1, it has 3 Pt at 2.44 Å, where S had 3 Pt at 2.39 Å.", "With two or more holes, this defect may have a lower structure than the search found, since the atoms around it can then bond or move in more ways than were tried. So the values that this is likeliest to change aren't given, and the others are for the structures that were found.", "The remaining notes are on the crystal's structure and ground state.", "The crystal lies 38 meV per atom above another structure of this formula, a measured one (COD 1541044) in space group P-3m1."]}, "run_times": {"this_property": ["Our DFT code, r²SCAN single point, 2 runs (3 atoms): 3 s (196 k-points) and 5 s (578 k-points) on 4 vCPUs (AMD EPYC).", "Our DFT code, r²SCAN single point with band energies, 3 runs (3 atoms, 196 k-points): from 3 s (bands at 100 k-points) to 5 s (bands at 70 k-points) on 4 vCPUs (AMD EPYC), summing to 11 s.", "Our DFT code, HSE06 single point with band energies (3 atoms, 196 k-points, bands at 6 k-points): 31 s on 16 vCPUs (AMD EPYC).", "Our DFT code, r²SCAN single point with band energies (3 atoms, 256 k-points, bands at 4 k-points): 5 s on 4 vCPUs (AMD EPYC).", "Our DFT code, r²SCAN DFPT Γ-point phonons, permittivity and Born charges with their ground state (3 atoms, 256 k-points, further k-points of its own for the field's response): 29 s on 4 vCPUs (AMD EPYC).", "pydefect, finite-size charge corrections, 13 runs: 2 to 3 s each on 4 vCPUs, summing to 28 s.", "Our DFT code, HSE06 single point of the perfect supercell for the step to the valence-band top (48 atoms, 1 k-point): 16 s on 16 vCPUs (Intel Xeon).", "Our DFT code, HSE06 single point with band edges for the step to the valence-band top (3 atoms, 256 k-points): 8 s on 16 vCPUs (Intel Xeon).", "Its runs, timed or not, include those on the perfect crystal, and the semilocal search for the defect's structures."]}}